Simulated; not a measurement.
{"material": "amorphous Al₀.₉Sm₀.₁O₁.₅ on GaN", "family": "amorphous insulators on GaN and silicon carbide", "design": {"channel": "GaN", "host": "Al", "guest": "Sm", "share": 0.1, "nitrogen": 0}, "what": "one periodic stack of amorphous Al₀.₉Sm₀.₁O₁.₅ and GaN(0001), with two interfaces", "formula": "Al45Ga120Sm5H18N120O84", "method": "Quenched from the melt with the learned potential PET-MAD, and partly relaxed in r²SCAN (our DFT code) with the channel's inner planes held. The barriers use this stack's line-up, HSE06 edges for the channel, and dielectric-dependent PBE0 edges for the vibrating glass. The channel is two mirrored halves, whose backs are capped with hydrogen and face each other across a gap.", "check_against_measurements": {"summary": "Barriers for holes were compared with 18 photoemission values from three groups, mostly of simple oxides on GaN. A change of insulator within one group's values was 0.63 eV off, against 1.03 eV for predicting no change, but among the metal oxides alone it was hardly better than predicting no change. Barriers for electrons failed the same check (1.6 eV off, no better than no change), and oxynitrides, the interface's own dipole and the other properties are unchecked.", "properties": {"barrier for holes": {"bar": "missed, with an error in a change of 0.63 eV, where 0.5 was allowed and predicting no change gives 1.03", "least_change_taken_as_resolved": "0.65 eV"}}, "failed": {"barrier for electrons": "an error in a change of 1.63 eV, against a bar of 0.50 and 1.60 for predicting no change"}}, "known_limit": "Against 12 measured cases on GaN and SiC, ten of this method's conduction edges were within about 0.8 eV, as often high as low. MgO's was about 3 eV too low, and that of an oxide of Al and Ti 1.5 eV too high. So a change in the barrier for electrons between insulators was no better than predicting none. Where our DFT code holds a lanthanide's 4f shell in the core, it uses pslibrary's PAW files with an added f projector. That projector was set by agreement with VASP, so a repeat in VASP isn't wholly independent.", "caveats": ["The learned potential treated Sm as Y. DFT has Sm with its 4f shell in the core, so the edges leave out any 4f levels.", "By our own rule, a cell is partly crystallised if its cations' strongest Bragg peak is over half a perfect crystal's. Glassy ones have 0.15 to 0.4 of it, and some lie between.", "The hybrid's gaps of these glasses can miss those of real films by about 2 eV either way. Silica's is 9.9 eV against a measured 8.9 (Afanas'ev and Stesmans, 2000), and MgO's barriers on GaN are 2.3 eV for holes and 0.1 for electrons, against a measured 1.2 and 2.8 (Supardan and colleagues, 2019)."], "against_photoemission": "This very pair wasn't compared. In the check's Al₂O₃ on GaN, the insulator's conduction edge over the channel's valence edge is 0.13 eV above the median of 3 series of measurements (whose values span 0.8 eV), and the barrier for holes is within 0.1 eV of the median of 2 series of measurements (whose values span 0.8 eV). This design may miss by another amount.", "quench_ps": 13.8, "partly_crystallised": false, "strongest_bragg_peak_of_the_cations": 0.194, "barriers_ev": {"electrons": 2.394, "holes": 1.545}, "r2scan_gap_at_one_k_point_ev": 1.688, "largest_force_left_ev_angstrom": 0.078, "structure_from_learned_potential": {"lattice_angstrom": [[9.567, 5.524, 0.0], [-9.567, 5.524, 0.0], [0.0, 0.0, 45.166]], "sites_fractional": [["Ga", 0.0048, 0.5089, 0.6228], ["Ga", 0.1707, 0.8368, 0.6219], ["Ga", 0.001, 0.0031, 0.6202], ["Ga", 0.1721, 0.3395, 0.6201], ["Ga", 0.3382, 0.6707, 0.6198], ["Ga", 0.3277, 0.1655, 0.6181], ["Ga", 0.5008, 0.5001, 0.6212], ["Ga", 0.6661, 0.8347, 0.6218], ["Ga", 0.4999, 0.0084, 0.6191], ["Ga", 0.6729, 0.3373, 0.6196], ["Ga", 0.8331, 0.6663, 0.6234], ["Ga", 0.8323, 0.1641, 0.6224], ["N", 0.171, 0.6704, 0.6072], ["N", 0.3301, 0.0005, 0.6051], ["N", 0.1639, 0.1702, 0.6052], ["N", 0.3384, 0.5043, 0.606], ["N", 0.5025, 0.8404, 0.607], ["N", 0.5008, 0.3331, 0.6075], ["N", 0.6671, 0.6672, 0.6079], ["N", 0.8324, 0.9992, 0.6069], ["N", 0.6721, 0.1712, 0.6063], ["N", 0.8383, 0.5048, 0.6067], ["N", 0.0009, 0.8339, 0.6087], ["N", 0.0004, 0.3369, 0.6095], ["Ga", 0.167, 0.6671, 0.5639], ["Ga", 0.3324, 0.9992, 0.5628], ["Ga", 0.1658, 0.167, 0.5628], ["Ga", 0.3343, 0.5004, 0.5632], ["Ga", 0.5007, 0.8343, 0.5637], ["Ga", 0.5004, 0.3336, 0.5636], ["Ga", 0.6672, 0.6669, 0.5643], ["Ga", 0.8329, 0.9999, 0.5638], ["Ga", 0.6679, 0.1673, 0.5634], ["Ga", 0.8347, 0.5014, 0.5638], ["Ga", 0.0001, 0.833, 0.5645], ["Ga", 0.9996, 0.3339, 0.5647], ["N", 0.0, 0.5, 0.5495], ["N", 0.1667, 0.8333, 0.5495], ["N", 0.0, 0.0, 0.5495], ["N", 0.1667, 0.3333, 0.5495], ["N", 0.3333, 0.6667, 0.5495], ["N", 0.3333, 0.1667, 0.5495], ["N", 0.5, 0.5, 0.5495], ["N", 0.6667, 0.8333, 0.5495], ["N", 0.5, 0.0, 0.5495], ["N", 0.6667, 0.3333, 0.5495], ["N", 0.8333, 0.6667, 0.5495], ["N", 0.8333, 0.1667, 0.5495], ["Ga", 0.0, 0.5, 0.5062], ["Ga", 0.1667, 0.8333, 0.5062], ["Ga", 0.0, 0.0, 0.5062], ["Ga", 0.1667, 0.3333, 0.5062], ["Ga", 0.3333, 0.6667, 0.5062], ["Ga", 0.3333, 0.1667, 0.5062], ["Ga", 0.5, 0.5, 0.5062], ["Ga", 0.6667, 0.8333, 0.5062], ["Ga", 0.5, 0.0, 0.5062], ["Ga", 0.6667, 0.3333, 0.5062], ["Ga", 0.8333, 0.6667, 0.5062], ["Ga", 0.8333, 0.1667, 0.5062], ["N", 0.1667, 0.6667, 0.492], ["N", 0.3333, 1.0, 0.492], ["N", 0.1667, 0.1667, 0.492], ["N", 0.3333, 0.5, 0.492], ["N", 0.5, 0.8333, 0.492], ["N", 0.5, 0.3333, 0.492], ["N", 0.6667, 0.6667, 0.492], ["N", 0.8333, 1.0, 0.492], ["N", 0.6667, 0.1667, 0.492], ["N", 0.8333, 0.5, 0.492], ["N", 0.0, 0.8333, 0.492], ["N", 1.0, 0.3333, 0.492], ["Ga", 0.1667, 0.6667, 0.4487], ["Ga", 0.3333, 1.0, 0.4487], ["Ga", 0.1667, 0.1667, 0.4487], ["Ga", 0.3333, 0.5, 0.4487], ["Ga", 0.5, 0.8333, 0.4487], ["Ga", 0.5, 0.3333, 0.4487], ["Ga", 0.6667, 0.6667, 0.4487], ["Ga", 0.8333, 1.0, 0.4487], ["Ga", 0.6667, 0.1667, 0.4487], ["Ga", 0.8333, 0.5, 0.4487], ["Ga", 0.0, 0.8333, 0.4487], ["Ga", 1.0, 0.3333, 0.4487], ["N", 0.0, 0.5, 0.4345], ["N", 0.1667, 0.8333, 0.4345], ["N", 0.0, 0.0, 0.4345], ["N", 0.1667, 0.3333, 0.4345], ["N", 0.3333, 0.6667, 0.4345], ["N", 0.3333, 0.1667, 0.4345], ["N", 0.5, 0.5, 0.4345], ["N", 0.6667, 0.8333, 0.4345], ["N", 0.5, 0.0, 0.4345], ["N", 0.6667, 0.3333, 0.4345], ["N", 0.8333, 0.6667, 0.4345], ["N", 0.8333, 0.1667, 0.4345], ["Ga", 0.0, 0.5, 0.3912], ["Ga", 0.1667, 0.8333, 0.3912], ["Ga", 0.0, 0.0, 0.3912], ["Ga", 0.1667, 0.3333, 0.3912], ["Ga", 0.3333, 0.6667, 0.3912], ["Ga", 0.3333, 0.1667, 0.3912], ["Ga", 0.5, 0.5, 0.3912], ["Ga", 0.6667, 0.8333, 0.3912], ["Ga", 0.5, 0.0, 0.3912], ["Ga", 0.6667, 0.3333, 0.3912], ["Ga", 0.8333, 0.6667, 0.3912], ["Ga", 0.8333, 0.1667, 0.3912], ["N", 0.1667, 0.6667, 0.377], ["N", 0.3333, 1.0, 0.377], ["N", 0.1667, 0.1667, 0.377], ["N", 0.3333, 0.5, 0.377], ["N", 0.5, 0.8333, 0.377], ["N", 0.5, 0.3333, 0.377], ["N", 0.6667, 0.6667, 0.377], ["N", 0.8333, 1.0, 0.377], ["N", 0.6667, 0.1667, 0.377], ["N", 0.8333, 0.5, 0.377], ["N", 0.0, 0.8333, 0.377], ["N", 1.0, 0.3333, 0.377], ["H", 0.3333, 1.0, 0.3544], ["H", 0.1667, 0.1667, 0.3544], ["H", 0.3333, 0.5, 0.3544], ["H", 0.5, 0.8333, 0.3544], ["H", 0.6667, 0.6667, 0.3544], ["H", 0.6667, 0.1667, 0.3544], ["H", 0.8333, 0.5, 0.3544], ["H", 0.0, 0.8333, 0.3544], ["H", 1.0, 0.3333, 0.3544], ["Ga", 0.9996, 0.4983, 0.0023], ["Ga", 0.1762, 0.8292, 0.0017], ["Ga", 0.9988, 0.9951, 0.0016], ["Ga", 0.1647, 0.3313, 0.9995], ["Ga", 0.3315, 0.6587, 0.0016], ["Ga", 0.3288, 0.1575, 0.001], ["Ga", 0.4964, 0.4889, 0.0003], ["Ga", 0.6709, 0.8265, 0.9984], ["Ga", 0.5066, 0.9921, 0.9993], ["Ga", 0.6626, 0.3239, 0.9994], ["Ga", 0.8388, 0.6649, 0.9982], ["Ga", 0.8373, 0.1625, 0.0016], ["N", 0.1688, 0.6629, 0.0166], ["N", 0.3414, 0.9975, 0.014], ["N", 0.1655, 0.1643, 0.0141], ["N", 0.3331, 0.4932, 0.0145], ["N", 0.5039, 0.8252, 0.0141], ["N", 0.4972, 0.3239, 0.0145], ["N", 0.6674, 0.6585, 0.0122], ["N", 0.8325, 0.9926, 0.0152], ["N", 0.6682, 0.161, 0.0138], ["N", 0.8273, 0.4943, 0.0135], ["N", 0.0063, 0.8306, 0.0141], ["N", 0.9996, 0.3307, 0.0152], ["Ga", 0.1672, 0.6664, 0.0587], ["Ga", 0.3349, 0.9998, 0.0576], ["Ga", 0.1666, 0.167, 0.0575], ["Ga", 0.3331, 0.4989, 0.0576], ["Ga", 0.501, 0.8324, 0.0573], ["Ga", 0.5, 0.3323, 0.0575], ["Ga", 0.667, 0.666, 0.0566], ["Ga", 0.8328, 0.9987, 0.0579], ["Ga", 0.6667, 0.166, 0.0573], ["Ga", 0.832, 0.4995, 0.0571], ["Ga", 0.0007, 0.8326, 0.0574], ["Ga", 0.0003, 0.3331, 0.0579], ["N", 0.0, 0.5, 0.0717], ["N", 0.1667, 0.8333, 0.0717], ["N", 0.0, 0.0, 0.0717], ["N", 0.1667, 0.3333, 0.0717], ["N", 0.3333, 0.6667, 0.0717], ["N", 0.3333, 0.1667, 0.0717], ["N", 0.5, 0.5, 0.0717], ["N", 0.6667, 0.8333, 0.0717], ["N", 0.5, 0.0, 0.0717], ["N", 0.6667, 0.3333, 0.0717], ["N", 0.8333, 0.6667, 0.0717], ["N", 0.8333, 0.1667, 0.0717], ["Ga", 0.0, 0.5, 0.115], ["Ga", 0.1667, 0.8333, 0.115], ["Ga", 0.0, 0.0, 0.115], ["Ga", 0.1667, 0.3333, 0.115], ["Ga", 0.3333, 0.6667, 0.115], ["Ga", 0.3333, 0.1667, 0.115], ["Ga", 0.5, 0.5, 0.115], ["Ga", 0.6667, 0.8333, 0.115], ["Ga", 0.5, 0.0, 0.115], ["Ga", 0.6667, 0.3333, 0.115], ["Ga", 0.8333, 0.6667, 0.115], ["Ga", 0.8333, 0.1667, 0.115], ["N", 0.1667, 0.6667, 0.1292], ["N", 0.3333, 1.0, 0.1292], ["N", 0.1667, 0.1667, 0.1292], ["N", 0.3333, 0.5, 0.1292], ["N", 0.5, 0.8333, 0.1292], ["N", 0.5, 0.3333, 0.1292], ["N", 0.6667, 0.6667, 0.1292], ["N", 0.8333, 1.0, 0.1292], ["N", 0.6667, 0.1667, 0.1292], ["N", 0.8333, 0.5, 0.1292], ["N", 0.0, 0.8333, 0.1292], ["N", 1.0, 0.3333, 0.1292], ["Ga", 0.1667, 0.6667, 0.1725], ["Ga", 0.3333, 1.0, 0.1725], ["Ga", 0.1667, 0.1667, 0.1725], ["Ga", 0.3333, 0.5, 0.1725], ["Ga", 0.5, 0.8333, 0.1725], ["Ga", 0.5, 0.3333, 0.1725], ["Ga", 0.6667, 0.6667, 0.1725], ["Ga", 0.8333, 1.0, 0.1725], ["Ga", 0.6667, 0.1667, 0.1725], ["Ga", 0.8333, 0.5, 0.1725], ["Ga", 0.0, 0.8333, 0.1725], ["Ga", 1.0, 0.3333, 0.1725], ["N", 0.0, 0.5, 0.1867], ["N", 0.1667, 0.8333, 0.1867], ["N", 0.0, 0.0, 0.1867], ["N", 0.1667, 0.3333, 0.1867], ["N", 0.3333, 0.6667, 0.1867], ["N", 0.3333, 0.1667, 0.1867], ["N", 0.5, 0.5, 0.1867], ["N", 0.6667, 0.8333, 0.1867], ["N", 0.5, 0.0, 0.1867], ["N", 0.6667, 0.3333, 0.1867], ["N", 0.8333, 0.6667, 0.1867], ["N", 0.8333, 0.1667, 0.1867], ["Ga", 0.0, 0.5, 0.23], ["Ga", 0.1667, 0.8333, 0.23], ["Ga", 0.0, 0.0, 0.23], ["Ga", 0.1667, 0.3333, 0.23], ["Ga", 0.3333, 0.6667, 0.23], ["Ga", 0.3333, 0.1667, 0.23], ["Ga", 0.5, 0.5, 0.23], ["Ga", 0.6667, 0.8333, 0.23], ["Ga", 0.5, 0.0, 0.23], ["Ga", 0.6667, 0.3333, 0.23], ["Ga", 0.8333, 0.6667, 0.23], ["Ga", 0.8333, 0.1667, 0.23], ["N", 0.1667, 0.6667, 0.2442], ["N", 0.3333, 1.0, 0.2442], ["N", 0.1667, 0.1667, 0.2442], ["N", 0.3333, 0.5, 0.2442], ["N", 0.5, 0.8333, 0.2442], ["N", 0.5, 0.3333, 0.2442], ["N", 0.6667, 0.6667, 0.2442], ["N", 0.8333, 1.0, 0.2442], ["N", 0.6667, 0.1667, 0.2442], ["N", 0.8333, 0.5, 0.2442], ["N", 0.0, 0.8333, 0.2442], ["N", 1.0, 0.3333, 0.2442], ["H", 0.3333, 1.0, 0.2668], ["H", 0.1667, 0.1667, 0.2668], ["H", 0.3333, 0.5, 0.2668], ["H", 0.5, 0.8333, 0.2668], ["H", 0.6667, 0.6667, 0.2668], ["H", 0.6667, 0.1667, 0.2668], ["H", 0.8333, 0.5, 0.2668], ["H", 0.0, 0.8333, 0.2668], ["H", 1.0, 0.3333, 0.2668], ["Sm", 0.2951, 0.5986, 0.7505], ["O", 0.0645, 0.8726, 0.9198], ["Al", 0.3788, 0.4764, 0.9309], ["O", 0.5202, 0.6203, 0.913], ["Al", 0.597, 0.8435, 0.8355], ["Al", 0.1302, 0.7039, 0.687], ["O", 0.6393, 0.2126, 0.7417], ["O", 0.2649, 0.7246, 0.711], ["O", 0.2513, 0.0947, 0.8669], ["O", 0.6914, 0.3624, 0.6608], ["O", 0.3592, 0.7848, 0.9054], ["O", 0.1221, 0.1515, 0.9153], ["O", 0.1562, 0.7614, 0.8553], ["Al", 0.1655, 0.1842, 0.6765], ["O", 0.8803, 0.2467, 0.7622], ["O", 0.3094, 0.9954, 0.7153], ["Al", 0.5861, 0.3193, 0.8822], ["O", 0.4367, 0.8185, 0.8187], ["O", 0.6601, 0.0096, 0.8508], ["Al", 0.4564, 0.3998, 0.7888], ["O", 0.8852, 0.6588, 0.8407], ["Al", 0.9946, 0.1852, 0.936], ["O", 0.8108, 0.7523, 0.8999], ["Al", 0.9828, 0.574, 0.8364], ["O", 0.8273, 0.4872, 0.7573], ["Al", 0.908, 0.9847, 0.8157], ["O", 0.493, 0.4802, 0.6642], ["O", 0.2814, 0.1355, 0.658], ["Sm", 0.0173, 0.875, 0.8658], ["O", 0.3897, 0.2837, 0.8171], ["O", 0.6755, 0.0803, 0.9115], ["O", 0.5192, 0.9523, 0.9583], ["Sm", 0.0877, 0.369, 0.8386], ["O", 0.3148, 0.6476, 0.9609], ["O", 0.6387, 0.5265, 0.8019], ["O", 0.5648, 0.7248, 0.8644], ["O", 0.7459, 0.3554, 0.9013], ["O", 0.7088, 0.8429, 0.9571], ["O", 0.2605, 0.5152, 0.913], ["O", 0.6809, 0.4857, 0.7089], ["O", 0.8133, 0.9288, 0.7109], ["O", 0.7183, 0.7334, 0.7518], ["O", 0.4823, 0.2215, 0.6987], ["Al", 0.3672, 0.1387, 0.8361], ["Al", 0.1209, 0.4887, 0.939], ["O", 0.8375, 0.1427, 0.9612], ["O", 0.0245, 0.1939, 0.7032], ["Al", 0.7832, 0.9157, 0.7494], ["O", 0.8515, 0.012, 0.9154], ["O", 0.5259, 0.936, 0.7041], ["Al", 0.6981, 0.1316, 0.7664], ["O", 0.3047, 0.1358, 0.9589], ["Al", 0.6337, 0.6728, 0.7857], ["Al", 0.4524, 0.2803, 0.9414], ["Al", 0.3521, 0.5128, 0.6808], ["O", 0.086, 0.6242, 0.9167], ["Al", 0.4461, 0.955, 0.7957], ["Al", 0.038, 0.7095, 0.9427], ["O", 0.2085, 0.8267, 0.9604], ["Al", 0.3406, 0.034, 0.6767], ["O", 0.9664, 0.1741, 0.8141], ["Al", 0.2433, 0.231, 0.8859], ["O", 0.3856, 0.3405, 0.9104], ["O", 0.2476, 0.0903, 0.7646], ["O", 0.7093, 0.8248, 0.8097], ["O", 0.1564, 0.3238, 0.7637], ["Al", 0.5604, 0.3805, 0.6806], ["Al", 0.3525, 0.1655, 0.7339], ["Al", 0.7223, 0.5081, 0.8329], ["Al", 0.86, 0.8435, 0.935], ["O", 0.2587, 0.2228, 0.7112], ["O", 0.0752, 0.5397, 0.7502], ["Al", 0.182, 0.6659, 0.8848], ["O", 0.9819, 0.6664, 0.7103], ["O", 0.2051, 0.8546, 0.6632], ["Al", 0.8869, 0.0574, 0.6839], ["Al", 0.5018, 0.7918, 0.6834], ["O", 0.3602, 0.6609, 0.6603], ["Al", 0.9013, 0.3639, 0.8906], ["O", 0.4867, 0.3358, 0.7546], ["O", 0.6659, 0.9681, 0.7589], ["O", 0.882, 0.9738, 0.8562], ["O", 0.3191, 0.9875, 0.8123], ["O", 0.4944, 0.1998, 0.9114], ["Sm", 0.6598, 0.1675, 0.6919], ["Al", 0.1641, 0.2954, 0.7263], ["Al", 0.6566, 0.3845, 0.7423], ["O", 0.1192, 0.5762, 0.8139], ["Al", 0.9134, 0.3955, 0.7417], ["O", 0.2475, 0.4634, 0.7129], ["O", 0.9286, 0.0117, 0.7724], ["Al", 0.1473, 0.0356, 0.9381], ["O", 0.8523, 0.373, 0.7053], ["O", 0.8028, 0.129, 0.6629], ["O", 0.0136, 0.5334, 0.9632], ["O", 0.6126, 0.2821, 0.9593], ["O", 0.458, 0.4333, 0.9608], ["O", 0.9851, 0.3298, 0.9188], ["Al", 0.2632, 0.7186, 0.8316], ["Al", 0.9967, 0.6498, 0.75], ["Al", 0.4093, 0.6614, 0.8902], ["O", 0.4929, 0.6561, 0.7059], ["O", 0.0715, 0.7866, 0.7731], ["O", 0.6277, 0.4878, 0.8677], ["O", 0.8594, 0.23, 0.864], ["O", 0.4889, 0.0529, 0.6575], ["O", 0.0153, 0.5604, 0.6626], ["Al", 0.9963, 0.1925, 0.7763], ["O", 0.6544, 0.8265, 0.6625], ["Al", 0.8541, 0.5184, 0.6847], ["O", 0.0209, 0.5002, 0.8682], ["Al", 0.354, 0.8099, 0.9441], ["Sm", 0.7111, 0.7047, 0.6995], ["Al", 0.6962, 0.1889, 0.838], ["Al", 0.6463, 0.6458, 0.8858], ["Al", 0.3759, 0.8895, 0.7263], ["O", 0.1405, 0.3394, 0.959], ["O", 0.2144, 0.3332, 0.8627], ["O", 0.0488, 0.9508, 0.818], ["O", 0.2178, 0.3515, 0.6599], ["Al", 0.1576, 0.9521, 0.7884], ["O", 0.3805, 0.8555, 0.7634], ["O", 0.8833, 0.7078, 0.9579], ["Al", 0.7052, 0.9922, 0.9411], ["O", 0.9988, 0.0018, 0.9602], ["O", 0.6157, 0.1129, 0.8012], ["O", 0.2895, 0.6259, 0.8604], ["Al", 0.7991, 0.0507, 0.8782], ["O", 0.7989, 0.3963, 0.8306], ["O", 0.0071, 0.0393, 0.6606], ["O", 0.8172, 0.6455, 0.6638], ["O", 0.5473, 0.2031, 0.8519], ["Al", 0.646, 0.2083, 0.9263], ["O", 0.447, 0.5586, 0.7808]]}, "structure_after_r2scan": {"lattice_angstrom": [[9.567, 5.524, 0.0], [-9.567, 5.524, 0.0], [0.0, 0.0, 45.166]], "sites_fractional": [["Ga", 0.0039, 0.5116, 0.623], ["Ga", 0.1704, 0.8396, 0.6219], ["Ga", 0.0006, 0.0053, 0.6201], ["Ga", 0.1714, 0.3418, 0.6197], ["Ga", 0.337, 0.6723, 0.6195], ["Ga", 0.3271, 0.1675, 0.6181], ["Ga", 0.4998, 0.5021, 0.6213], ["Ga", 0.6651, 0.8368, 0.6215], ["Ga", 0.4993, 0.011, 0.6193], ["Ga", 0.6721, 0.3389, 0.6198], ["Ga", 0.832, 0.6678, 0.6228], ["Ga", 0.8321, 0.1666, 0.6218], ["N", 0.1701, 0.6727, 0.6072], ["N", 0.3298, 0.0029, 0.6049], ["N", 0.1634, 0.1722, 0.605], ["N", 0.3382, 0.5065, 0.6057], ["N", 0.5015, 0.8427, 0.6069], ["N", 0.5004, 0.3353, 0.6075], ["N", 0.6659, 0.6691, 0.6077], ["N", 0.8322, 0.0011, 0.6067], ["N", 0.6714, 0.1732, 0.6062], ["N", 0.8374, 0.5061, 0.6066], ["N", 0.0004, 0.8361, 0.6085], ["N", 0.0001, 0.3398, 0.6092], ["Ga", 0.1668, 0.6674, 0.564], ["Ga", 0.3323, 0.9995, 0.5628], ["Ga", 0.1657, 0.1672, 0.5628], ["Ga", 0.3344, 0.5007, 0.5632], ["Ga", 0.5006, 0.8348, 0.5638], ["Ga", 0.5004, 0.3339, 0.5638], ["Ga", 0.6669, 0.667, 0.5643], ["Ga", 0.8329, 0.0, 0.5638], ["Ga", 0.6677, 0.1676, 0.5635], ["Ga", 0.8346, 0.5014, 0.5639], ["Ga", 0.0, 0.8333, 0.5646], ["Ga", 0.9995, 0.3345, 0.5648], ["N", 0.0, 0.5, 0.5495], ["N", 0.1667, 0.8333, 0.5495], ["N", 0.0, 0.0, 0.5495], ["N", 0.1667, 0.3333, 0.5495], ["N", 0.3333, 0.6667, 0.5495], ["N", 0.3333, 0.1667, 0.5495], ["N", 0.5, 0.5, 0.5495], ["N", 0.6667, 0.8333, 0.5495], ["N", 0.5, 0.0, 0.5495], ["N", 0.6667, 0.3333, 0.5495], ["N", 0.8333, 0.6667, 0.5495], ["N", 0.8333, 0.1667, 0.5495], ["Ga", 0.0, 0.5, 0.5062], ["Ga", 0.1667, 0.8333, 0.5062], ["Ga", 0.0, 0.0, 0.5062], ["Ga", 0.1667, 0.3333, 0.5062], ["Ga", 0.3333, 0.6667, 0.5062], ["Ga", 0.3333, 0.1667, 0.5062], ["Ga", 0.5, 0.5, 0.5062], ["Ga", 0.6667, 0.8333, 0.5062], ["Ga", 0.5, 0.0, 0.5062], ["Ga", 0.6667, 0.3333, 0.5062], ["Ga", 0.8333, 0.6667, 0.5062], ["Ga", 0.8333, 0.1667, 0.5062], ["N", 0.1667, 0.6667, 0.492], ["N", 0.3333, 1.0, 0.492], ["N", 0.1667, 0.1667, 0.492], ["N", 0.3333, 0.5, 0.492], ["N", 0.5, 0.8333, 0.492], ["N", 0.5, 0.3333, 0.492], ["N", 0.6667, 0.6667, 0.492], ["N", 0.8333, 1.0, 0.492], ["N", 0.6667, 0.1667, 0.492], ["N", 0.8333, 0.5, 0.492], ["N", 0.0, 0.8333, 0.492], ["N", 1.0, 0.3333, 0.492], ["Ga", 0.1667, 0.6667, 0.4487], ["Ga", 0.3333, 1.0, 0.4487], ["Ga", 0.1667, 0.1667, 0.4487], ["Ga", 0.3333, 0.5, 0.4487], ["Ga", 0.5, 0.8333, 0.4487], ["Ga", 0.5, 0.3333, 0.4487], ["Ga", 0.6667, 0.6667, 0.4487], ["Ga", 0.8333, 1.0, 0.4487], ["Ga", 0.6667, 0.1667, 0.4487], ["Ga", 0.8333, 0.5, 0.4487], ["Ga", 0.0, 0.8333, 0.4487], ["Ga", 1.0, 0.3333, 0.4487], ["N", 0.0, 0.5, 0.4345], ["N", 0.1667, 0.8333, 0.4345], ["N", 0.0, 0.0, 0.4345], ["N", 0.1667, 0.3333, 0.4345], ["N", 0.3333, 0.6667, 0.4345], ["N", 0.3333, 0.1667, 0.4345], ["N", 0.5, 0.5, 0.4345], ["N", 0.6667, 0.8333, 0.4345], ["N", 0.5, 0.0, 0.4345], ["N", 0.6667, 0.3333, 0.4345], ["N", 0.8333, 0.6667, 0.4345], ["N", 0.8333, 0.1667, 0.4345], ["Ga", 0.0, 0.5, 0.3912], ["Ga", 0.1667, 0.8333, 0.3912], ["Ga", 0.0, 0.0, 0.3912], ["Ga", 0.1667, 0.3333, 0.3912], ["Ga", 0.3333, 0.6667, 0.3912], ["Ga", 0.3333, 0.1667, 0.3912], ["Ga", 0.5, 0.5, 0.3912], ["Ga", 0.6667, 0.8333, 0.3912], ["Ga", 0.5, 0.0, 0.3912], ["Ga", 0.6667, 0.3333, 0.3912], ["Ga", 0.8333, 0.6667, 0.3912], ["Ga", 0.8333, 0.1667, 0.3912], ["N", 0.1667, 0.6667, 0.377], ["N", 0.3333, 1.0, 0.377], ["N", 0.1667, 0.1667, 0.377], ["N", 0.3333, 0.5, 0.377], ["N", 0.5, 0.8333, 0.377], ["N", 0.5, 0.3333, 0.377], ["N", 0.6667, 0.6667, 0.377], ["N", 0.8333, 1.0, 0.377], ["N", 0.6667, 0.1667, 0.377], ["N", 0.8333, 0.5, 0.377], ["N", 0.0, 0.8333, 0.377], ["N", 1.0, 0.3333, 0.377], ["H", 0.3333, 1.0, 0.3544], ["H", 0.1667, 0.1667, 0.3544], ["H", 0.3333, 0.5, 0.3544], ["H", 0.5, 0.8333, 0.3544], ["H", 0.6667, 0.6667, 0.3544], ["H", 0.6667, 0.1667, 0.3544], ["H", 0.8333, 0.5, 0.3544], ["H", 0.0, 0.8333, 0.3544], ["H", 1.0, 0.3333, 0.3544], ["Ga", 0.9979, 0.499, 0.0024], ["Ga", 0.1743, 0.83, 0.002], ["Ga", 0.9972, 0.9959, 0.0018], ["Ga", 0.1613, 0.3316, 0.9996], ["Ga", 0.3295, 0.6599, 0.0015], ["Ga", 0.3264, 0.1578, 0.0017], ["Ga", 0.4938, 0.4885, 0.9999], ["Ga", 0.6697, 0.8279, 0.9981], ["Ga", 0.5052, 0.9935, 0.9993], ["Ga", 0.661, 0.3238, 0.9994], ["Ga", 0.8366, 0.6651, 0.9982], ["Ga", 0.8358, 0.1638, 0.0015], ["N", 0.1672, 0.6638, 0.0168], ["N", 0.34, 0.9981, 0.0143], ["N", 0.1637, 0.1653, 0.0144], ["N", 0.3314, 0.4939, 0.0142], ["N", 0.5027, 0.8262, 0.0139], ["N", 0.4958, 0.3247, 0.0145], ["N", 0.6651, 0.6589, 0.0119], ["N", 0.8309, 0.9936, 0.0152], ["N", 0.6667, 0.1615, 0.014], ["N", 0.8253, 0.4946, 0.0135], ["N", 0.0043, 0.8309, 0.0142], ["N", 0.9972, 0.3316, 0.0155], ["Ga", 0.167, 0.6665, 0.0587], ["Ga", 0.3348, 0.9998, 0.0576], ["Ga", 0.1661, 0.1672, 0.0576], ["Ga", 0.3329, 0.4991, 0.0574], ["Ga", 0.5009, 0.8326, 0.0571], ["Ga", 0.4999, 0.3325, 0.0575], ["Ga", 0.6666, 0.6661, 0.0564], ["Ga", 0.8325, 0.9989, 0.0578], ["Ga", 0.6665, 0.166, 0.0573], ["Ga", 0.8317, 0.4995, 0.057], ["Ga", 0.0005, 0.8327, 0.0574], ["Ga", 0.9998, 0.3332, 0.058], ["N", 0.0, 0.5, 0.0717], ["N", 0.1667, 0.8333, 0.0717], ["N", 0.0, 0.0, 0.0717], ["N", 0.1667, 0.3333, 0.0717], ["N", 0.3333, 0.6667, 0.0717], ["N", 0.3333, 0.1667, 0.0717], ["N", 0.5, 0.5, 0.0717], ["N", 0.6667, 0.8333, 0.0717], ["N", 0.5, 0.0, 0.0717], ["N", 0.6667, 0.3333, 0.0717], ["N", 0.8333, 0.6667, 0.0717], ["N", 0.8333, 0.1667, 0.0717], ["Ga", 0.0, 0.5, 0.115], ["Ga", 0.1667, 0.8333, 0.115], ["Ga", 0.0, 0.0, 0.115], ["Ga", 0.1667, 0.3333, 0.115], ["Ga", 0.3333, 0.6667, 0.115], ["Ga", 0.3333, 0.1667, 0.115], ["Ga", 0.5, 0.5, 0.115], ["Ga", 0.6667, 0.8333, 0.115], ["Ga", 0.5, 0.0, 0.115], ["Ga", 0.6667, 0.3333, 0.115], ["Ga", 0.8333, 0.6667, 0.115], ["Ga", 0.8333, 0.1667, 0.115], ["N", 0.1667, 0.6667, 0.1292], ["N", 0.3333, 1.0, 0.1292], ["N", 0.1667, 0.1667, 0.1292], ["N", 0.3333, 0.5, 0.1292], ["N", 0.5, 0.8333, 0.1292], ["N", 0.5, 0.3333, 0.1292], ["N", 0.6667, 0.6667, 0.1292], ["N", 0.8333, 1.0, 0.1292], ["N", 0.6667, 0.1667, 0.1292], ["N", 0.8333, 0.5, 0.1292], ["N", 0.0, 0.8333, 0.1292], ["N", 1.0, 0.3333, 0.1292], ["Ga", 0.1667, 0.6667, 0.1725], ["Ga", 0.3333, 1.0, 0.1725], ["Ga", 0.1667, 0.1667, 0.1725], ["Ga", 0.3333, 0.5, 0.1725], ["Ga", 0.5, 0.8333, 0.1725], ["Ga", 0.5, 0.3333, 0.1725], ["Ga", 0.6667, 0.6667, 0.1725], ["Ga", 0.8333, 1.0, 0.1725], ["Ga", 0.6667, 0.1667, 0.1725], ["Ga", 0.8333, 0.5, 0.1725], ["Ga", 0.0, 0.8333, 0.1725], ["Ga", 1.0, 0.3333, 0.1725], ["N", 0.0, 0.5, 0.1867], ["N", 0.1667, 0.8333, 0.1867], ["N", 0.0, 0.0, 0.1867], ["N", 0.1667, 0.3333, 0.1867], ["N", 0.3333, 0.6667, 0.1867], ["N", 0.3333, 0.1667, 0.1867], ["N", 0.5, 0.5, 0.1867], ["N", 0.6667, 0.8333, 0.1867], ["N", 0.5, 0.0, 0.1867], ["N", 0.6667, 0.3333, 0.1867], ["N", 0.8333, 0.6667, 0.1867], ["N", 0.8333, 0.1667, 0.1867], ["Ga", 0.0, 0.5, 0.23], ["Ga", 0.1667, 0.8333, 0.23], ["Ga", 0.0, 0.0, 0.23], ["Ga", 0.1667, 0.3333, 0.23], ["Ga", 0.3333, 0.6667, 0.23], ["Ga", 0.3333, 0.1667, 0.23], ["Ga", 0.5, 0.5, 0.23], ["Ga", 0.6667, 0.8333, 0.23], ["Ga", 0.5, 0.0, 0.23], ["Ga", 0.6667, 0.3333, 0.23], ["Ga", 0.8333, 0.6667, 0.23], ["Ga", 0.8333, 0.1667, 0.23], ["N", 0.1667, 0.6667, 0.2442], ["N", 0.3333, 1.0, 0.2442], ["N", 0.1667, 0.1667, 0.2442], ["N", 0.3333, 0.5, 0.2442], ["N", 0.5, 0.8333, 0.2442], ["N", 0.5, 0.3333, 0.2442], ["N", 0.6667, 0.6667, 0.2442], ["N", 0.8333, 1.0, 0.2442], ["N", 0.6667, 0.1667, 0.2442], ["N", 0.8333, 0.5, 0.2442], ["N", 0.0, 0.8333, 0.2442], ["N", 1.0, 0.3333, 0.2442], ["H", 0.3333, 1.0, 0.2668], ["H", 0.1667, 0.1667, 0.2668], ["H", 0.3333, 0.5, 0.2668], ["H", 0.5, 0.8333, 0.2668], ["H", 0.6667, 0.6667, 0.2668], ["H", 0.6667, 0.1667, 0.2668], ["H", 0.8333, 0.5, 0.2668], ["H", 0.0, 0.8333, 0.2668], ["H", 1.0, 0.3333, 0.2668], ["Sm", 0.2892, 0.607, 0.7512], ["O", 0.0576, 0.876, 0.9208], ["Al", 0.3902, 0.4792, 0.929], ["O", 0.5213, 0.6298, 0.9127], ["Al", 0.5858, 0.8529, 0.836], ["Al", 0.1225, 0.7116, 0.6868], ["O", 0.6336, 0.2286, 0.7437], ["O", 0.2534, 0.73, 0.7111], ["O", 0.2454, 0.1024, 0.8666], ["O", 0.6902, 0.3666, 0.6609], ["O", 0.3549, 0.7872, 0.906], ["O", 0.1316, 0.1667, 0.9169], ["O", 0.1645, 0.787, 0.8571], ["Al", 0.1643, 0.1904, 0.6765], ["O", 0.8739, 0.2643, 0.7652], ["O", 0.3029, 0.0025, 0.7153], ["Al", 0.5593, 0.3212, 0.8851], ["O", 0.4245, 0.8262, 0.8193], ["O", 0.6478, 0.0183, 0.8516], ["Al", 0.4495, 0.4105, 0.7888], ["O", 0.875, 0.6606, 0.8396], ["Al", 0.9923, 0.1951, 0.9355], ["O", 0.8059, 0.76, 0.8998], ["Al", 0.9579, 0.5627, 0.8346], ["O", 0.8204, 0.5035, 0.7575], ["Al", 0.8987, 0.9964, 0.8158], ["O", 0.4891, 0.4825, 0.6639], ["O", 0.2792, 0.1409, 0.6578], ["Sm", 0.0116, 0.8814, 0.8652], ["O", 0.3806, 0.2919, 0.8166], ["O", 0.6715, 0.0764, 0.9108], ["O", 0.5178, 0.9575, 0.9583], ["Sm", 0.0893, 0.3817, 0.841], ["O", 0.3089, 0.6529, 0.9612], ["O", 0.6313, 0.5354, 0.8021], ["O", 0.5533, 0.7287, 0.8639], ["O", 0.7272, 0.3532, 0.9025], ["O", 0.7094, 0.8465, 0.9569], ["O", 0.2632, 0.5121, 0.9143], ["O", 0.6765, 0.488, 0.7086], ["O", 0.8094, 0.942, 0.7111], ["O", 0.7117, 0.7475, 0.7528], ["O", 0.4777, 0.2252, 0.6987], ["Al", 0.3596, 0.1482, 0.8355], ["Al", 0.1226, 0.4943, 0.9393], ["O", 0.8337, 0.1473, 0.961], ["O", 0.0238, 0.1991, 0.7028], ["Al", 0.776, 0.9293, 0.7493], ["O", 0.8581, 0.025, 0.9154], ["O", 0.5126, 0.9332, 0.7035], ["Al", 0.6917, 0.1469, 0.768], ["O", 0.2997, 0.1365, 0.96], ["Al", 0.6278, 0.6839, 0.7866], ["Al", 0.4507, 0.2733, 0.9425], ["Al", 0.3468, 0.5155, 0.6808], ["O", 0.088, 0.6298, 0.9176], ["Al", 0.4345, 0.9624, 0.796], ["Al", 0.0352, 0.7109, 0.9436], ["O", 0.2057, 0.8315, 0.9608], ["Al", 0.3404, 0.0421, 0.6768], ["O", 0.964, 0.1861, 0.8151], ["Al", 0.2448, 0.2378, 0.8862], ["O", 0.4078, 0.3466, 0.9078], ["O", 0.2397, 0.1031, 0.7636], ["O", 0.6991, 0.8377, 0.8099], ["O", 0.1494, 0.3343, 0.7635], ["Al", 0.5572, 0.3835, 0.6804], ["Al", 0.3489, 0.1751, 0.7335], ["Al", 0.708, 0.5105, 0.8333], ["Al", 0.8625, 0.8463, 0.935], ["O", 0.2608, 0.2372, 0.7106], ["O", 0.0662, 0.5533, 0.7513], ["Al", 0.1773, 0.6832, 0.885], ["O", 0.9739, 0.6767, 0.7097], ["O", 0.2032, 0.8614, 0.6629], ["Al", 0.8878, 0.0649, 0.6835], ["Al", 0.4963, 0.7932, 0.6828], ["O", 0.3559, 0.663, 0.6599], ["Al", 0.8892, 0.3746, 0.8915], ["O", 0.4791, 0.3495, 0.7543], ["O", 0.6634, 0.9901, 0.7562], ["O", 0.8697, 0.9837, 0.8561], ["O", 0.3091, 0.9988, 0.8115], ["O", 0.4776, 0.1792, 0.9129], ["Sm", 0.6603, 0.1699, 0.6937], ["Al", 0.1599, 0.3025, 0.7263], ["Al", 0.65, 0.3979, 0.7432], ["O", 0.1076, 0.5874, 0.8147], ["Al", 0.906, 0.409, 0.7435], ["O", 0.2384, 0.4688, 0.7121], ["O", 0.9189, 0.0262, 0.7728], ["Al", 0.1442, 0.0397, 0.9387], ["O", 0.8539, 0.384, 0.7065], ["O", 0.8048, 0.1356, 0.6622], ["O", 0.0114, 0.5368, 0.9635], ["O", 0.6081, 0.2783, 0.9596], ["O", 0.4541, 0.4294, 0.9602], ["O", 0.9827, 0.3397, 0.9179], ["Al", 0.2514, 0.7282, 0.8324], ["Al", 0.9899, 0.6638, 0.7496], ["Al", 0.3995, 0.6613, 0.8903], ["O", 0.4863, 0.6582, 0.7055], ["O", 0.0626, 0.8032, 0.7718], ["O", 0.6206, 0.4946, 0.8682], ["O", 0.8483, 0.2402, 0.8649], ["O", 0.4877, 0.0616, 0.6571], ["O", 0.0117, 0.5664, 0.6625], ["Al", 0.9901, 0.2071, 0.7773], ["O", 0.65, 0.831, 0.662], ["Al", 0.8497, 0.522, 0.6846], ["O", 0.004, 0.5141, 0.8688], ["Al", 0.3513, 0.8153, 0.9443], ["Sm", 0.7127, 0.7129, 0.6997], ["Al", 0.6824, 0.1962, 0.8392], ["Al", 0.643, 0.6556, 0.8847], ["Al", 0.3666, 0.8942, 0.726], ["O", 0.1281, 0.3402, 0.9599], ["O", 0.2289, 0.3522, 0.8647], ["O", 0.0401, 0.9633, 0.8172], ["O", 0.2152, 0.3558, 0.6594], ["Al", 0.1495, 0.9665, 0.7876], ["O", 0.3754, 0.8669, 0.7633], ["O", 0.879, 0.7069, 0.958], ["Al", 0.7083, 0.9953, 0.9408], ["O", 0.9961, 0.0023, 0.9608], ["O", 0.6039, 0.1184, 0.8023], ["O", 0.2751, 0.6295, 0.8612], ["Al", 0.789, 0.0602, 0.8785], ["O", 0.7841, 0.3978, 0.8295], ["O", 0.006, 0.0433, 0.6604], ["O", 0.8133, 0.6464, 0.6629], ["O", 0.5349, 0.2141, 0.8531], ["Al", 0.6343, 0.1988, 0.926], ["O", 0.4416, 0.5695, 0.7821]]}, "definitions": "The barrier for holes is the channel's valence edge less the insulator's, and that for electrons is the insulator's conduction edge less the channel's. By our own rule, the glass's valence edge passes over one filled level for every 20 anions, which in oxides usually puts it 0.2 to 0.7 eV under the highest, and with nitrogen can put it further. Its conduction edge passes over up to as many empty levels that are spread over fewer than ten atoms.", "run_times": ["r²SCAN and HSE06 on the channel's crystal in our DFT code (4 atoms): 11 s on 16 vCPUs (Intel Xeon).", "melt, quench and vibrations of the glass with PET-MAD, 6 runs (120 atoms): 2,503 to 2,687 s each on 4 vCPUs (AMD EPYC).", "r²SCAN relaxation of the glass in our DFT code, 6 runs (120 atoms): 153 to 387 s each on 16 vCPUs (AMD EPYC, Intel Xeon).", "levels of the glass in our DFT code, once with HSE06 and twice with dielectric-dependent PBE0, 6 runs (120 atoms): 153 to 725 s each on 16 vCPUs (AMD EPYC, Intel Xeon).", "melt and quench of the insulator on the channel with PET-MAD, 10 runs (302 atoms): 1,101 to 1,780 s each on 16 vCPUs (AMD EPYC, Intel Xeon).", "r²SCAN relaxation of the stack in our DFT code, 10 runs (392 atoms): 353 to 1,156 s each on 16 vCPUs (AMD EPYC, Intel Xeon)."]}